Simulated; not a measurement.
{"material": "amorphous SiO₂/largely crystalline HfO₂ with an oxide layer of 50% Hg and 50% La", "family": "dipole layers between amorphous silica and largely crystalline hafnia", "design": {"dopant": "La", "codopant": "Hg", "share": 50}, "added_cations_1e14_per_cm2": {"Hg": 3.63, "La": 3.63}, "method": "Learned potentials made this structure. NEP89 quenched the two films, and PET-MAD relaxed them, and then, with every mass set to 25 u, melted the middle of the stack at 5000 K, held it at 3200 K for 4.5 ps, cooled it to 1400 K in 9 ps and then to 100 K, and relaxed it. r²SCAN at 500 eV (PAW, Γ point, dipole correction) then relaxed it for up to 12 steps, towards 0.12 eV/Å. Atoms tagged 0 stayed where the potentials put them, and those tagged 2 moved as one body. The undoped stacks' and crystalline oxides' values were calculated beforehand in the DFT code, with the same PAW files. A threshold shift is the vacuum step of a blank, which is the same stack with a layer of HfO₂, less this stack's.", "check_against_measurements": "This method missed its check: for six elements, differences between mean shifts were 0.32 V off, where 0.25 was allowed and predicting no change gives 0.44. That supports a large change's direction, and not its size. The other quantities are unchecked. No measured shift was compared for Hg.", "limits": "There is no silicon channel, gate metal or fixed charge, and the layer was put at the interface by hand. The potentials have no explicit long-range electrostatics. PET-MAD's energies favour large dipoles more than r²SCAN's do, so it probably exaggerates differences between layers. The slab's free faces can set its gap. The melt's height is fixed by an assumed volume for each oxide, which the added thickness mostly repeats.", "note": "This is one small glass. Its step scatters from glass to glass by 0.6 to 1.2 V, depending on the layer, so only the mean of many is a prediction. A state's shares are as the DFT code divides it among the atoms, and another division would give other shares.", "zero_of_the_shifts": "The blank only adds HfO₂ to HfO₂, which should shift nothing, yet its vacuum step lies 0.26 ± 0.05 V from that of the stack with no layer, for an unknown cause. So the zero of these shifts is unsure by about that much, and those from the blank were mostly more negative than the measured ones.", "r2SCAN": {"vacuum_step_hafnia_less_silica_eV": -0.383, "slab_gap_eV": 2.71, "highest_filled_state_shares": {"O": 0.95, "Si": 0.0, "Hf": 0.04, "La": 0.0, "Hg": 0.0}, "lowest_empty_state_shares": {"O": 0.51, "Si": 0.02, "Hf": 0.02, "La": 0.07, "Hg": 0.39}, "threshold_shift_V": -1.0, "largest_force_left_eV_per_angstrom": 0.05, "dopants": {"Hg": {"effective_coordination_number": 2.07, "oxygen_bond_angstrom": 2.013, "share_of_its_oxygens_on_Si": 0.29, "share_of_its_oxygens_on_Hf": 0.43}, "La": {"effective_coordination_number": 5.03, "oxygen_bond_angstrom": 2.404, "share_of_its_oxygens_on_Si": 0.12, "share_of_its_oxygens_on_Hf": 0.75}}, "Si_O_Si_bridges": 46, "oxygens_on_one_Si": 4, "O_O_bonds": 0}, "structure_from_the_learned_potentials": {"cell_angstrom": [10.5, 10.5, 29.0], "elements": "O O O O O O O O Si O Si O O O Si O Si O O Si O Si O O Si Si Si O O O Si O O O Si O Si O O O Si O O O O O O O O Si Si Si Si O Si O O O O Si O O Si O Si O Si O O O Si Si Hf O O Hf Hf O O O O Hf O O O O O Hf O Hf O O O O Hf O O Hf O Hf O Hf O O O O O O Hf O O O O Hf Hf Hf O Hf O O Hf O O O Hf O Hf O O O Hf Hf O O Hf O Hf O O O Hf O Hf O La O La O O O O O O O Hg La Hg O Hg La O Hg", "tags": "001010101101101100101000000111100101010101101000101000101111001110101011212122221212212111121121211212122211222212112122112122122122112111121211111111111111111111", "positions_angstrom": [[5.346, 7.885, 5.362], [6.791, 5.822, 5.763], [6.344, 7.831, 9.76], [0.037, 2.566, 6.578], [7.919, 1.424, 12.543], [3.437, 4.273, 7.997], [2.884, 5.042, 14.481], [1.665, 0.792, 5.61], [3.754, 9.202, 12.395], [7.361, 2.034, 10.027], [1.586, 2.216, 6.372], [7.213, 4.972, 9.741], [1.392, 9.8, 9.955], [2.336, 8.826, 7.108], [7.875, 0.621, 9.385], [1.706, 3.446, 9.789], [7.77, 0.373, 6.21], [4.191, 5.452, 5.738], [5.799, 6.044, 11.875], [1.474, 7.513, 7.585], [5.328, 1.458, 11.889], [8.383, 5.905, 6.032], [7.542, 0.557, 7.806], [5.347, 9.317, 7.558], [9.937, 8.491, 5.822], [5.214, 8.133, 8.673], [2.143, 9.734, 5.747], [6.486, 3.601, 11.924], [3.497, 9.141, 13.953], [3.876, 8.626, 9.437], [0.141, 0.041, 10.693], [5.153, 6.782, 7.758], [8.458, 3.424, 7.897], [2.759, 2.656, 12.052], [2.932, 2.97, 8.812], [8.442, 5.171, 12.029], [5.375, 6.476, 6.16], [10.146, 9.55, 11.883], [8.534, 5.994, 7.657], [2.732, 8.14, 11.623], [9.028, 3.075, 6.399], [7.021, 10.143, 10.356], [9.8, 5.044, 9.763], [8.937, 9.77, 5.911], [10.311, 6.864, 11.832], [9.098, 7.178, 5.285], [3.725, 9.862, 5.306], [1.899, 6.135, 6.805], [9.455, 0.311, 9.611], [8.52, 4.809, 8.767], [6.629, 8.744, 11.073], [2.922, 4.879, 6.566], [5.168, 9.394, 5.93], [10.449, 7.977, 7.276], [9.433, 8.18, 12.421], [0.84, 8.941, 5.043], [5.334, 8.937, 12.017], [0.522, 1.539, 11.278], [7.915, 8.139, 11.829], [1.324, 2.957, 11.284], [6.382, 10.398, 5.497], [2.355, 1.893, 7.758], [2.391, 8.499, 10.068], [3.936, 2.132, 9.792], [6.791, 2.056, 11.555], [8.192, 1.866, 5.702], [3.827, 1.588, 11.343], [2.261, 3.598, 5.774], [1.679, 7.323, 9.185], [8.988, 4.465, 5.547], [9.911, 5.357, 11.353], [6.939, 5.036, 11.345], [4.025, 2.38, 23.532], [6.911, 0.683, 20.196], [2.736, 4.133, 23.902], [5.747, 7.621, 18.581], [1.36, 4.132, 22.432], [0.238, 9.382, 22.136], [8.018, 5.875, 21.941], [8.012, 9.377, 21.941], [4.202, 0.558, 19.917], [4.022, 9.38, 23.533], [0.456, 4.201, 11.968], [5.491, 5.881, 22.134], [5.176, 7.63, 23.953], [4.523, 5.942, 18.298], [2.764, 9.38, 21.949], [5.637, 4.208, 18.646], [4.197, 4.195, 20.124], [0.518, 4.13, 18.557], [9.363, 8.094, 14.017], [7.982, 7.629, 23.894], [7.108, 2.421, 18.152], [7.034, 9.472, 18.186], [1.359, 7.633, 22.434], [9.726, 9.494, 18.032], [2.731, 0.63, 23.904], [3.068, 9.306, 19.868], [1.651, 7.63, 20.316], [4.028, 5.88, 23.53], [1.797, 9.204, 18.295], [6.611, 4.132, 22.427], [4.546, 2.478, 18.39], [10.422, 7.633, 23.957], [5.178, 4.131, 23.954], [2.734, 7.633, 23.905], [9.865, 2.341, 18.197], [1.775, 5.947, 18.355], [9.27, 9.38, 23.525], [2.768, 5.884, 21.948], [0.24, 2.383, 22.136], [5.486, 9.382, 22.137], [6.299, 7.736, 16.385], [9.272, 2.381, 23.526], [5.527, 0.578, 18.346], [0.597, 0.644, 18.38], [5.174, 0.632, 23.957], [3.158, 2.382, 19.934], [7.981, 0.633, 23.89], [10.421, 0.631, 23.954], [0.45, 7.549, 18.499], [9.497, 0.609, 20.001], [7.984, 4.134, 23.903], [7.037, 5.834, 18.332], [6.604, 0.632, 22.425], [8.014, 2.389, 21.942], [8.331, 9.472, 19.773], [0.243, 5.883, 22.141], [10.425, 4.13, 23.956], [1.676, 0.598, 20.203], [1.357, 0.632, 22.432], [9.272, 5.879, 23.528], [9.452, 4.063, 20.041], [1.562, 0.701, 16.533], [6.606, 7.632, 22.424], [4.231, 7.638, 20.113], [3.085, 5.934, 19.866], [0.208, 7.511, 16.436], [6.914, 7.678, 20.24], [2.766, 2.378, 21.95], [8.386, 5.824, 19.815], [5.488, 2.382, 22.136], [8.392, 2.31, 19.829], [6.913, 4.085, 20.268], [8.624, 8.503, 16.142], [3.269, 0.116, 11.683], [3.108, 9.526, 16.171], [4.463, 9.226, 18.206], [5.361, 3.954, 16.438], [1.122, 4.058, 16.54], [1.928, 2.455, 18.394], [1.664, 4.152, 20.298], [4.609, 0.737, 16.526], [9.749, 5.759, 18.232], [8.124, 3.332, 16.609], [0.71, 5.639, 15.114], [8.604, 2.844, 13.738], [9.409, 7.669, 19.867], [5.754, 5.858, 15.885], [3.116, 2.733, 16.321], [9.104, 4.268, 15.059], [4.309, 5.504, 13.165]]}, "structure_after_r2SCAN": {"cell_angstrom": [10.5, 10.5, 29.0], "elements": "O O O O O O O O Si O Si O O O Si O Si O O Si O Si O O Si Si Si O O O Si O O O Si O Si O O O Si O O O O O O O O Si Si Si Si O Si O O O O Si O O Si O Si O Si O O O Si Si Hf O O Hf Hf O O O O Hf O O O O O Hf O Hf O O O O Hf O O Hf O Hf O Hf O O O O O O Hf O O O O Hf Hf Hf O Hf O O Hf O O O Hf O Hf O O O Hf Hf O O Hf O Hf O O O Hf O Hf O La O La O O O O O O O Hg La Hg O Hg La O Hg", "tags": "001010101101101100101000000111100101010101101000101000101111001110101011212122221212212111121121211212122211222212112122112122122122112111121211111111111111111111", "positions_angstrom": [[5.346, 7.885, 5.362], [6.791, 5.822, 5.763], [6.413, 7.886, 9.694], [0.037, 2.566, 6.578], [7.966, 1.638, 12.666], [3.437, 4.273, 7.997], [3.208, 5.324, 14.392], [1.665, 0.792, 5.61], [3.841, 9.229, 12.354], [7.437, 2.058, 10.081], [1.586, 2.216, 6.372], [7.22, 4.991, 9.703], [1.454, 9.841, 9.9], [2.336, 8.826, 7.108], [7.93, 0.657, 9.386], [1.723, 3.445, 9.779], [7.77, 0.373, 6.21], [4.191, 5.452, 5.738], [6.018, 6.247, 11.779], [1.474, 7.513, 7.585], [5.403, 1.517, 11.895], [8.383, 5.905, 6.032], [7.542, 0.557, 7.806], [5.347, 9.317, 7.558], [9.937, 8.491, 5.822], [5.214, 8.133, 8.673], [2.143, 9.734, 5.747], [6.472, 3.716, 11.893], [3.647, 9.158, 13.918], [3.894, 8.609, 9.447], [0.198, 0.084, 10.625], [5.153, 6.782, 7.758], [8.458, 3.424, 7.897], [2.826, 2.67, 12.029], [2.932, 2.97, 8.812], [8.537, 5.18, 11.95], [5.375, 6.476, 6.16], [10.194, 9.575, 11.784], [8.534, 5.994, 7.657], [2.756, 8.186, 11.625], [9.028, 3.075, 6.399], [7.159, 10.148, 10.384], [9.839, 5.013, 9.704], [8.937, 9.77, 5.911], [10.409, 6.882, 11.673], [9.098, 7.178, 5.285], [3.725, 9.862, 5.306], [1.899, 6.135, 6.805], [9.532, 0.396, 9.533], [8.52, 4.809, 8.767], [6.726, 8.731, 11.046], [2.922, 4.879, 6.566], [5.168, 9.394, 5.93], [10.449, 7.977, 7.276], [9.56, 8.174, 12.336], [0.84, 8.941, 5.043], [5.41, 8.947, 11.957], [0.582, 1.546, 11.276], [8.015, 8.13, 11.815], [1.388, 2.958, 11.28], [6.382, 10.398, 5.497], [2.355, 1.893, 7.758], [2.407, 8.515, 10.064], [3.981, 2.158, 9.768], [6.856, 2.163, 11.609], [8.192, 1.866, 5.702], [3.908, 1.623, 11.321], [2.261, 3.598, 5.774], [1.687, 7.336, 9.186], [8.988, 4.465, 5.547], [10.006, 5.36, 11.279], [7.025, 5.106, 11.305], [4.787, 3.115, 23.307], [7.64, 1.409, 19.977], [3.498, 4.868, 23.677], [6.427, 8.351, 18.378], [2.121, 4.866, 22.208], [0.999, 10.117, 21.911], [8.779, 6.61, 21.717], [8.773, 10.112, 21.716], [4.919, 1.291, 19.667], [4.784, 10.115, 23.308], [0.526, 4.215, 11.914], [6.252, 6.616, 21.91], [5.938, 8.365, 23.729], [5.2, 6.675, 18.057], [3.525, 10.115, 21.725], [6.319, 4.93, 18.401], [4.919, 4.927, 19.885], [1.17, 4.863, 18.385], [9.689, 8.087, 13.921], [8.743, 8.364, 23.669], [7.762, 3.104, 17.937], [7.712, 10.2, 17.959], [2.12, 8.368, 22.209], [10.384, 10.253, 17.831], [3.492, 1.365, 23.679], [3.78, 10.04, 19.644], [2.38, 8.363, 20.076], [4.789, 6.615, 23.305], [2.467, 9.956, 18.079], [7.372, 4.866, 22.202], [5.207, 3.212, 18.129], [11.184, 8.368, 23.733], [5.94, 4.865, 23.73], [3.495, 8.368, 23.681], [10.51, 3.055, 18.016], [2.446, 6.666, 18.123], [10.032, 10.115, 23.3], [3.529, 6.619, 21.724], [1.002, 3.117, 21.911], [6.248, 10.117, 21.912], [7.004, 8.466, 16.148], [10.034, 3.116, 23.301], [6.193, 1.314, 18.073], [1.269, 1.386, 18.204], [5.935, 1.366, 23.732], [3.862, 3.12, 19.7], [8.742, 1.368, 23.665], [11.182, 1.366, 23.729], [1.134, 8.283, 18.285], [10.222, 1.34, 19.819], [8.745, 4.868, 23.678], [7.712, 6.576, 18.096], [7.365, 1.367, 22.2], [8.776, 3.124, 21.717], [9.033, 10.22, 19.559], [1.004, 6.618, 21.916], [11.186, 4.864, 23.731], [2.407, 1.332, 19.985], [2.119, 1.366, 22.207], [10.034, 6.614, 23.303], [10.148, 4.81, 19.836], [2.193, 1.448, 16.313], [7.368, 8.367, 22.199], [4.952, 8.369, 19.89], [3.783, 6.659, 19.63], [0.839, 8.3, 16.221], [7.635, 8.408, 20.008], [3.527, 3.113, 21.726], [9.068, 6.566, 19.581], [6.249, 3.117, 21.912], [9.081, 3.036, 19.621], [7.623, 4.808, 20.015], [9.208, 9.281, 15.966], [3.366, 0.142, 11.64], [3.694, 10.245, 15.992], [5.134, 9.943, 17.96], [6.021, 4.692, 16.165], [1.57, 4.737, 16.377], [2.574, 3.197, 18.198], [2.4, 4.896, 20.081], [5.256, 1.435, 16.263], [10.416, 6.508, 17.996], [8.796, 3.944, 16.387], [1.115, 6.324, 14.978], [8.875, 3.139, 13.622], [10.121, 8.408, 19.649], [6.49, 6.576, 15.658], [3.675, 3.48, 16.096], [9.652, 4.656, 14.687], [4.584, 5.804, 13.104]]}, "run_times": ["melt and quench of 2 cells with the learned potential PET-MAD, 64 runs (162 atoms): 2,483 to 5,645 s each on 4 vCPUs (AMD EPYC, Intel Xeon).", "r²SCAN relaxation, 117 runs (162 atoms): 129 to 1,489 s each on 16 vCPUs (AMD EPYC, Intel Xeon).", "HSE06 single point, 3 runs (162 atoms): 426 to 849 s each on 16 vCPUs (AMD EPYC, Intel Xeon)."]}